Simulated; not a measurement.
{"formula": "TlLaS2", "space_group": "R-3m", "property": "refractive index and optical absorption", "method": {"name": "r²SCAN+rVV10 by independent particles, moved to HSE06's gap, without excitons, local fields, phonons or spin–orbit coupling", "program": "dft", "known_error": "In our tests on 54 crystals with direct gaps over 1.2 eV, it missed the refractive index measured below the gap by 3% on average, while Abbe numbers were about a quarter too high, and absorption near the edge was often only half the measured."}, "notes": ["If p, d or f levels of Tl form a band edge, spin–orbit coupling mixes them, which can brighten a weak or forbidden transition, though not one that parity forbids, and can shrink the spread between polarisations. r²SCAN+rVV10 misplaces the f levels of La, so the transitions from or to them are unreliable.", "The onsets share the error of HSE06's gap. In our tests on 150 semiconductors to which it gave 1 to 4 eV, HSE06 missed the measured gap by 0.3 eV on average, and was up to about 1 eV too narrow in ionic ones.", "Coordinates of k are in the reciprocal axes of the conventional cell.", "The remaining notes are on the crystal's structure and ground state.", "The gap in r²SCAN+rVV10 is typically 20 to 30% too narrow, by our tests."], "caution": "Some of these results are doubtful; see the notes after them.", "values": {"refractive_index_at_long_wavelengths": 2.53, "electronic_permittivity": 6.39, "refractive_index_at_589_nm": 2.7, "refractive_index_at_589_nm_by_polarisation": {"across c": 2.7, "along c": 2.71}, "birefringence_at_long_wavelengths": 0.001, "birefringence_at_589_nm": 0.002, "abbe_number": 11, "onset_of_direct_absorption_at_1_per_μm_eV": 3.34, "onset_above_band_gap_eV": 0.75, "onset_of_direct_absorption_at_10_per_μm_eV": 3.86, "direct_absorption_at_589_nm_per_μm": 0, "efficiency_of_an_ideal_solar_cell_0.5_μm_thick_by_direct_absorption_percent": 1.6}, "structure": {"cell": {"a": 4.255, "c": 22.075}, "sites": [["Tl", "3a", 0, 0, 0], ["La", "3b", 0, 0, 0.5], ["S", "6c", 0, 0, 0.2361]], "relaxed_in": "r²SCAN+rVV10", "starting_structure": "a calculated one, made by putting other elements into a structure from the Materials Project or the Crystallography Open Database and relaxing it with the learned potential PET-OMat"}, "ground_state": {"method": "r²SCAN+rVV10", "program": "dft", "energy_above_hull_meV_per_atom": 8, "magnetic_order": "none"}, "notes_on_the_results": {"notes": ["Every transition is moved up by 0.42 eV, which makes the least direct gap 3.20 eV, as in HSE06. The band gap in HSE06 is 2.58 eV, and without phonons nothing is absorbed between the two.", "The transition across r²SCAN+rVV10's least direct gap, at the zone-boundary point k = (0.5, 0, 0.5), is weak: its Kane energy 2|p|²/m is 0.23 eV, as a mean over polarisations (0.03 across c and 0.64 along c). The first transition at that point whose mean Kane energy is 1 eV or more lies 0.69 eV higher.", "Some polarisation reaches 1 per μm at 3.24 eV, and at 3.56 eV all of them do, a spread of 0.32 eV. By axis, it is first reached at 3.56 eV across c and 3.24 eV along c.", "Up to 10 eV, the mean ε₂, smoothed by 0.1 eV, has peaks of 13 at 4.8 eV, 13 at 5.4 eV and 2.7 at 8.6 eV.", "Sunlight (AM1.5G) offers 5.2 mA/cm² above the band gap of 2.58 eV, of which a film 500 nm thick on a mirror, with no reflection at its front, absorbs 0.8 by direct transitions. With only the radiative loss of a perfect absorber with that gap, a film's efficiency would be 1.6%. With so indirect a gap a real film also absorbs with a phonon's help, as silicon does, and could be far more efficient.", "Spin–orbit coupling, which is left out, narrows the least direct gap by 0.16 eV, and may move the onsets by as much."]}, "run_times": {"this_property": ["HSE06 single point with band energies (4 atoms, 81 k-points, bands at 6 k-points): 7 s on 16 vCPUs (AMD EPYC).", "r²SCAN+rVV10 single point with independent-particle optics, 2 runs (4 atoms, 196 k-points): 5 s (1 k-point for the optics, 22 empty bands) and 98 s (34 empty bands, k·p interpolation between the k-points) on 4 vCPUs (AMD EPYC).", "Together these used 8.7 vCPU-minutes."]}}